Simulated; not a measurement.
{"formula": "Sr2GaSn2", "space_group": "C2/m", "property": "Mössbauer parameters", "of": {"nucleus": "119Sn"}, "method": {"name": "r²SCAN", "program": "dft", "known_error": "In our tests its isomer shifts missed 27 measured ones by 0.12 mm/s on average, and its splittings were typically a quarter off, and too large for tin(II)."}, "notes": ["The parameters are for atoms at rest. Velocities are for the γ ray of 23.87 keV. The splitting has the sign of eQVzz, for the excited level's tabulated quadrupole moment Q of −132 mb (Stone, IAEA, INDC(NDS)-0833, 2021). A site's number counts its element's sites in the structure's order.", "The isomer shift is against CaSnO₃ or SnO₂, from the density at the nucleus by a straight line that is fitted to the measured shifts of 27 sites. How well it ranks similar crystals hasn't been tested.", "Spin–orbit coupling is left out, which can move the gradients at and beside Sn. In our tests it moved some heavy elements' by next to nothing, and Bi's in Bi₂Se₃ by over half.", "Where the asymmetry is near 1, the signs and Vzz's axis say little."], "values": {"sites": {"Sn1": {"isomer_shift_mm_per_s": 2.16, "quadrupole_splitting_mm_per_s": -0.57, "Vzz_1e21_V_per_m2": 6.19, "asymmetry": 0.82, "Vzz_axis": "along b"}, "Sn2": {"isomer_shift_mm_per_s": 1.98, "quadrupole_splitting_mm_per_s": 1.8, "Vzz_1e21_V_per_m2": -20.9, "asymmetry": 0.48, "Vzz_axis": "along b"}}, "mean_isomer_shift_mm_per_s": 2.07}, "structure": {"cell": {"a": 12.255, "b": 4.82, "c": 11.489, "beta": 116.5}, "sites": [["Sr", "4i", 0.0015, 0, 0.1671], ["Sr", "4i", 0.1793, 0, 0.6086], ["Ga", "4i", 0.3068, 0, 0.1554], ["Sn", "4i", 0.3331, 0, 0.925], ["Sn", "4i", 0.4687, 0, 0.6127]], "relaxed_in": "r²SCAN", "starting_structure": "a calculated one from the Alexandria database"}, "ground_state": {"method": "r²SCAN", "program": "dft", "energy_above_hull_meV_per_atom": 68, "magnetic_order": "none"}, "notes_on_the_results": {"notes": ["By Löwdin's projections, Sn1's valence shell holds 1.33 s and 2.73 p electrons, of which the p orbital along the axis of Vzz holds 0.86 electrons, and the two across it 0.94 each on average; Sn2's valence shell holds 1.31 s and 2.98 p electrons, of which the p orbital along the axis of Vzz holds 1.18 electrons, and the two across it 0.90 each on average. These counts move charge from anions to cations, so they compare only between sites with like neighbours, and to about 0.03 electron. In our tests such counts followed large changes of a gradient, but not always those of about 10%. In a few test crystals an s electron was worth about +3.6 mm/s of shift, and a p electron −0.4."]}, "run_times": {"this_property": ["r²SCAN single point with electric field gradients, 2 runs (10 atoms): 20 s (675 k-points) and 39 s (1,512 k-points) on 16 vCPUs (AMD EPYC).", "r²SCAN single point (10 atoms, 300 k-points): 16 s on 16 vCPUs (AMD EPYC).", "Together these used 20 vCPU-minutes."]}}